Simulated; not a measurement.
{"formula": "Hf3Ni4P4", "space_group": "Immm", "property": "orbital make-up of the electronic states", "method": {"name": "r²SCAN, with Löwdin's projections of the states", "program": "our DFT code", "known_error": "In our tests on 61 crystals, our DFT code and VASP agreed within 0.05 eV on a centre and 1 point on a share nine times in ten, but another choice of orbitals often changes a share by 10 to 60% of itself, and typically moves a centre by 0.1 eV, or by 0.3 for an early metal's d and 0.7 for a metal's p."}, "notes": ["Our DFT code projects the states on free atoms' orbitals, made orthogonal by Löwdin's method, and our own script averages over energy, so counts and shares are approximate.", "A shell's centre is the mean energy of the middle 80% of its filled states, over all its element's atoms, and its marks are the means around their 10% and 90% points. Its count includes its share of the bonds, so a formally empty shell has one too.", "Energies are from the Fermi level, and states are counted down to −12 eV, or −17 for Hf 5d and P 3p. A shell may have gaps between its marks, so its centre is a mean and needn't be a level. Weight in a distant band can pull a mark far out, and the centre too.", "Densities of states are of both spins, and are converged to about 5%, except beside narrow peaks and in dips. Those at the Fermi level are averaged over about 0.1 eV, so beside a steep edge they take in its tail.", "The rest of the states lies in shells that aren't named, such as most elements' outer s, or in no orbital, as between the atoms. Most metals' empty p shells aren't projected on, so their neighbours' counts and shares take in part of that weight.", "These states are calculated without spin–orbit coupling, which would split Hf 5d."], "structure": {"cell": {"a": 3.598, "b": 6.72, "c": 12.271}, "sites": [["Hf", "2a", 0, 0, 0], ["Hf", "4j", 0.5, 0, 0.3805], ["Ni", "8l", 0, 0.3077, 0.3238], ["P", "4h", 0, 0.2158, 0.5], ["P", "4i", 0, 0, 0.2202]], "relaxed_in": "r²SCAN", "starting_structure": "a calculated one from the Alexandria database"}, "values": {"filled_shells": {"Hf 5d": {"electrons_per_atom": 3.3, "centre_eV": -3.92, "lower_mark_eV": null, "upper_mark_eV": -0.8}, "Ni 3d": {"electrons_per_atom": 8.9, "centre_eV": -2.68, "lower_mark_eV": -4.8, "upper_mark_eV": -1.1}, "P 3p": {"electrons_per_atom": 3.8, "centre_eV": -5.39, "lower_mark_eV": -7.6, "upper_mark_eV": -2.0}}, "states_at_the_fermi_level_per_eV_per_atom": 0.32, "mean_states_per_eV_per_atom_in_ranges_from_the_fermi_level": {"−1.5 to 0 eV": 0.53, "−0.3 to 0 eV": 0.3, "0 to 0.3 eV": 0.38, "0 to 1.5 eV": 0.42}, "shares_at_the_fermi_level_percent": {"Hf 5d": 47, "Ni 3d": 33, "P 3p": 11, "the rest": 10}, "states_at_the_fermi_level_per_eV_per_atom_of_its_element": {"Hf 5d": 0.55, "Ni 3d": 0.29, "P 3p": 0.096}}, "ground_state": {"method": "r²SCAN", "program": "our DFT code", "energy_above_hull_meV_per_atom": 86, "magnetic_order": "none"}, "notes_on_the_results": {"notes": ["Part of Hf 5d lies far down, among the s bands, which pull its lower mark down to −9.9 eV, so that isn't given as a value.", "Within 1.5 eV of the Fermi level the density of states, per eV and atom and averaged over about 0.1 eV, is highest (0.86) at the lower end of that range. Within 1.5 eV of the Fermi level it is lowest (0.28) at −0.10 eV."]}, "run_times": {"this_property": ["Our DFT code, r²SCAN single point with density of states (11 atoms, 10×10×10 k-mesh, 19×19×19 k-mesh for the density of states): 59 s on 16 vCPUs (AMD EPYC)."]}}